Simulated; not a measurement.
{"formula": "Ba2NpO3N", "space_group": "Immm", "property": "magnetic ground state among collinear orders", "method": {"name": "r²SCAN", "program": "dft", "known_error": "On compounds of Ce, Yb and the actinides in our tests, it told rightly whether a magnet has a net moment or is an antiferromagnet in 29 of 41, and gave moments to 30 of 43 that have no magnetic order."}, "notes": ["The moments are spins alone, and a site's is that within a sphere whose radius is about 0.4 of its atom's shortest bond.", "The values with spin–orbit coupling rest on a further run, with no atom moved and the spins started along c. All the others leave it out. A small change in an actinide's spin doesn't show that the coupling matters little.", "A partly filled 5f shell has several states in r²SCAN, and a calculation can end in one that is up to 0.1 eV per atom above the lowest, with another gap and another ranking of the magnetic orders.", "The moments on neptunium are the spins alone, without the orbital moment, which opposes the spin and is usually as large or larger. The real moments on neptunium, and their order, may be quite different, or they may vanish.", "The fillings of the 5f orbitals in these states weren't compared, so some of the difference between them may not be a coupling of the spins.", "r²SCAN puts the filled 5f levels of neptunium too high and the empty ones too low, so the real gap may be much wider than r²SCAN's, as it was by 1.5 to 2 eV in our tests of three dioxides.", "With spin–orbit coupling a gap in r²SCAN is usually too narrow, so it needn't be nearer the real one than the gap without."], "caution": "Some of these results are doubtful; see the notes after them.", "values": {"magnetic_order": "antiferromagnetic", "kind_of_order_is_decided_in_this_method": true, "net_moment_μB_per_formula_unit": 0.0, "site_moments_μB": {"Np": [1.91, -1.91]}, "with_spin_orbit": {"sizes_of_spin_moments_μB": {"Np": 1.78}}, "without_it_on_the_same_k_points": {"sizes_of_spin_moments_μB": {"Np": 1.91}}, "list_of_orders_from_another_structure_or_filling": [{"order": "the ground state's order (spins opposed in all of the Np–Np pairs at 4.25 Å, none at 4.42 Å and half at 7.46 Å)", "energy_meV_per_magnetic_atom": -235}, {"order": "spins opposed in none of the Np–Np pairs at 4.25 Å, all at 4.42 Å and half at 7.46 Å", "energy_meV_per_magnetic_atom": -68}, {"order": "spins opposed in all of the Np–Np pairs at 4.25 Å, all at 4.42 Å and half at 7.46 Å", "energy_meV_per_magnetic_atom": -25}, {"order": "parallel spins", "energy_meV_per_magnetic_atom": 0}]}, "structure": {"cell": {"a": 4.234, "b": 4.449, "c": 13.597}, "sites": [["Ba", "4i", 0, 0, 0.3526], ["Np", "2a", 0, 0, 0], ["O", "2d", 0.5, 0, 0.5], ["O", "4i", 0, 0, 0.1616], ["N", "2b", 0, 0.5, 0.5]], "relaxed_in": "r²SCAN", "starting_structure": "a calculated one from the Alexandria database"}, "ground_state": {"method": "r²SCAN", "program": "dft", "energy_above_hull_meV_per_atom": 11}, "notes_on_the_results": {"notes": ["By their coarse meshes of k-points, the list's energies can be several meV off.", "Spins are opposed in all of the Np–Np pairs at 4.23 Å and in none at 4.45 Å. The spins form alternating (101) layers, 4.0 Å apart. The pairs that O or N bridges at over 140° are Np–N–Np at 4.23 Å (180°), all opposed; and Np–O–Np at 4.45 Å (180°), all parallel.", "This is the lowest state found from six collinear starts. The list's distances and energies, per Np, are from rougher runs with fewer k-points, on the structure to which parallel spins first relaxed. With the two compared states relaxed and with the full k-points, this state lies 54 meV per Np below parallel spins. The list leaves out further states, from +0.6 up. In the list, the state at 0 is a metal.", "Parallel spins gain 189 meV per Np by a distortion that changes the crystal's symmetry, to which an opposed order led, and the comparison allows for that. Much of that gain may come from another filling of the f orbitals, and not from the atoms' moves.", "In its magnetic order, a distortion shifts atoms by up to 0.04 Å, which is averaged out in the structure that is given.", "The list is from before parallel spins gained 189 meV per Np, so its differences hold much of that gain, and aren't couplings of the spins."]}}